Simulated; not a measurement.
{"formula": "Fe4Rh2Pd3", "space_group": "P-3m1", "property": "optical response and colour of a metal", "method": {"name": "r²SCAN", "program": "dft", "known_error": "In our tests on 21 metals, its reflectance near 633 nm missed the measured one by 4 percentage points in the median, but by 19 to 28 in copper, TiN and AuAl₂, and in an earlier test by 38 in VN."}, "notes": ["The spectrum is that of independent particles, without local fields or spin–orbit coupling. The free electrons' damping isn't calculated, but taken as 0.1 eV. The transitions between bands are smeared by 0.1 eV, and their lifetimes, which would smooth peaks and dips, are left out.", "A reflectance is a flat surface's at normal incidence, and the colour is that of its mirror reflection in daylight. They and ε are means over polarisations. The film is free-standing and has that mean ε, and the sunlight is AM1.5G. The sphere is far smaller than the wavelength, and a value for a range is a mean over photon energy.", "These are the figures of the magnetic order that is given, and can change much with that order. The plasma energy and colour can be far off if the moments are false.", "The lowest plasmon is taken as the first energy at which ε₁ rises through zero with an ε₂ under 2, or under 5 if that zero is sharp.", "The remaining notes are on the crystal's structure and ground state.", "r²SCAN puts the magnetic metals Cr, Fe and Co too low in energy beside many of their compounds, so one that has been made can seem unstable, most of all where that element is among its competing phases.", "r²SCAN can give a metal moments that are too large, or that the real one lacks, and can choose the wrong order."], "caution": "The crystal's structure or ground state is in some doubt; see the notes after the results.", "structure": {"cell": {"a": 4.276, "c": 7.871}, "sites": [["Fe", "2c", 0, 0, 0.3439], ["Fe", "2d", "1/3", "2/3", 0.1068], ["Rh", "2d", "1/3", "2/3", 0.7868], ["Pd", "1a", 0, 0, 0], ["Pd", "2d", "1/3", "2/3", 0.4232]], "relaxed_in": "r²SCAN", "starting_structure": "a calculated one from the Alexandria database"}, "values": {"unscreened_plasma_energy_of_free_electrons_eV": 5.18, "least_unscreened_plasma_energy_over_polarisations_eV": 5.12, "polarisation_of_plasmon_and_onset": "none, as they are those of the mean ε", "lowest_plasmon_eV": null, "interband_onset_eV": null, "reflectance_percent": {"450 nm": 58, "550 nm": 59, "633 nm": 59, "650 nm": 59}, "permittivity_at_633_nm": {"ε1": -1.5, "ε2": 27}, "interband_ε2": {"0.5 eV": 34, "0.75 eV": 23, "1 eV": 22, "1.25 eV": 27, "1.5 eV": 34, "2 eV": 26, "3 eV": 18, "5 eV": 6.3}, "plasmonic_quality_−ε1/ε2_at_633_nm": 0.06, "colour_CIELAB": {"L*": 81, "a*": 0, "b*": 1, "C*": 1}, "sunlight_absorbed_by_an_opaque_piece_percent": 38, "daylight_through_a_10_nm_film_percent": 17, "width_of_hyperbolic_range_eV": 0.0, "absorption_of_a_small_sphere_in_water_um2_per_um3": {"400 to 700 nm": 12, "700 to 1350 nm": 4.7}, "mean_interband_ε2_from_800_to_2500_nm": 27}, "ground_state": {"method": "r²SCAN", "program": "dft", "energy_above_hull_meV_per_atom": 77, "magnetic_order": "ferromagnetic"}, "notes_on_the_results": {"notes": ["The free electrons' plasma energy is 5.18 eV (5.1 across c and 5.3 along c). The mean ε₁ first rises through zero at 1.09 eV, but with an ε₂ of 25 that is too damped to count as a plasmon. The mean ε has no plasmon up to 24 eV.", "Up to 8 eV, the mean ε₂ of the transitions between bands has a local peak of 34 at 1.5 eV. It is already over 1 at 0.3 eV, the lowest energy that is looked at, so no onset is given.", "At 633 nm, by axis, ε is 0.98 + 26i across c and −6.5 + 27i along c. Depending on the polarisation, it reflects 57% across c and 63% along c, a contrast of 6 points.", "The absorption of a small sphere of it in water has no strong, clear peak between 0.5 and 5 eV, but rises to 85 μm² per μm³ by 5 eV. The sphere's plasmon needs ε₁ near −3.5 and a small ε₂.", "From 1.52 eV to 2.20 eV, ε₁ is negative for one polarisation and positive for another. But to count as hyperbolic it has to be larger in size than ε₂ in both, and no such range is 0.05 eV wide. Within that stretch it comes nearest at 1.88 eV, where ε is 1.3 + 26i across c and −6.4 + 29i along c.", "The remaining notes are on the crystal's structure and ground state.", "The crystal's relaxation began in space group C2/m with 9 atoms in the primitive cell, and ended within 0.03 Å of the higher symmetry of space group P-3m1.", "The ground state leaves out spin–orbit coupling, which is strong on Rh, and can change or remove the moments, and with them the order and any gap."]}, "run_times": {"this_property": ["r²SCAN single point with independent-particle optics (9 atoms, 784 k-points, 392-point k-mesh for the optics, 171 bands, k·p interpolation between the k-points, spin-polarised): 2.9 min on 16 vCPUs (AMD EPYC)."]}}